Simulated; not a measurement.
{"formula": "Sr2SiO4", "space_group": "P2_1/m", "property": "refractive index and optical absorption", "method": {"name": "r²SCAN by independent particles, moved to HSE06's gap, without excitons, local fields, phonons or spin–orbit coupling", "program": "dft", "known_error": "In our tests on 54 crystals with direct gaps over 1.2 eV, it missed the refractive index measured below the gap by 3% on average, while Abbe numbers were about a quarter too high, and absorption near the edge was often only half the measured."}, "notes": ["The onsets share the error of HSE06's gap. In our tests on 19 crystals other than halides to which it gave over 6 eV, HSE06 missed the measured gap, mostly an edge of absorption, by 0.65 eV on average, and was usually too narrow.", "The remaining notes are on the crystal's structure and ground state.", "The gap in r²SCAN is typically 20 to 30% too narrow, by our tests."], "caution": "The crystal's structure or ground state is in some doubt; see the notes after the results.", "structure": {"cell": {"a": 5.542, "b": 5.695, "c": 6.951, "beta": 109.13}, "sites": [["Sr", "2e", 0.1879, 0.25, 0.027], ["Sr", "2e", 0.2982, 0.25, 0.5721], ["Si", "2e", 0.7625, 0.25, 0.2073], ["O", "2e", 0.5642, 0.25, 0.3374], ["O", "2e", 0.6141, 0.25, 0.9604], ["O", "4f", 0.0461, 0.5232, 0.7361]], "relaxed_in": "r²SCAN", "starting_structure": "a calculated one from the Alexandria database"}, "values": {"refractive_index_at_long_wavelengths": 1.7, "electronic_permittivity": 2.88, "refractive_index_at_589_nm": 1.71, "refractive_index_at_589_nm_by_polarisation": {"along b": 1.7, "at 49° from a": 1.71, "at 30° from c": 1.73}, "birefringence_at_long_wavelengths": 0.03, "birefringence_at_589_nm": 0.03, "abbe_number": 60, "onset_of_direct_absorption_at_1_per_μm_eV": 6.45, "onset_above_band_gap_eV": 0.24, "onset_of_direct_absorption_at_10_per_μm_eV": 7.51, "direct_absorption_at_589_nm_per_μm": 0, "efficiency_of_an_ideal_solar_cell_0.5_μm_thick_by_direct_absorption_percent": 0.0}, "measured": ["Measured on Sr2SiO4 (P21/c): refractive index 1.756 (at 589 nm, greatest principal value, immersion).", "Measured on Sr2SiO4 (phase not stated): refractive index 1.74 (at 486.1 nm, least principal value).", "Measured on Sr2SiO4 (P21/c): refractive index 1.7275 (at 589 nm, least principal value, immersion).", "Measured on Sr2SiO4 (monoclinic, P21/c): refractive index 1.758 (at 589 nm, greatest principal value).", "Measured on Sr2SiO4 (phase not stated): refractive index 1.756 (at 589 nm, greatest principal value).", "Measured on Sr2SiO4 (phase not stated): refractive index 1.732 (at 589 nm, middle principal value)."], "ground_state": {"method": "r²SCAN", "program": "dft", "energy_above_hull_meV_per_atom": 72, "magnetic_order": "none"}, "notes_on_the_results": {"notes": ["Every transition is moved up by 0.95 eV, which makes the least direct gap 6.23 eV, as in HSE06. The band gap in HSE06 is 6.21 eV, and without phonons nothing is absorbed between the two.", "The transition across r²SCAN's least direct gap, at Γ, is allowed: its Kane energy 2|p|²/m is 1.05 eV, as a mean over polarisations.", "Some polarisation reaches 1 per μm at 6.26 eV, and at 6.97 eV all of them do, a spread of 0.71 eV. The first polarisation lies along b and the last at 8° from c, 90° apart.", "Up to 13 eV, the mean ε₂, smoothed, has a peak of 3.7 at 9.5 eV.", "The remaining notes are on the crystal's structure and ground state.", "The crystal lies 72 meV per atom above another structure of this formula, one from the Materials Project in space group P2_1/c."]}, "run_times": {"this_property": ["HSE06 single point with band energies (14 atoms, 24 k-points, bands at 5 k-points): 15 s on 16 vCPUs (AMD EPYC).", "r²SCAN single point with independent-particle optics, 2 runs (14 atoms, 80 k-points): 17 s (1 k-point for the optics, 48 empty bands) and 4.4 min (64 empty bands) on 4 vCPUs (AMD EPYC).", "Together these used 23 vCPU-minutes."]}}